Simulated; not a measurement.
{"title": "The resistivity that dilute C adds to YSi", "method": "Plane-wave PAW DFT in our DFT code, at 570 eV with a Fermi–Dirac smearing of 0.1 eV. In a small cell of 64 sites, r²SCAN relaxed each defect from one or more shaken starts with no symmetry, and the lowest end was searched for lower electronic and magnetic states in each functional but LAK, which is run without spin, and only where r²SCAN finds no moment. A moment that gains under 0.01 eV is dropped. That form, and up to two within 0.2 eV of it, were then relaxed with their symmetry held in a large cell of 192 sites at the crystal's own lattice, which chose between them. The resistivity is that of a lone defect in the infinite metal, to all orders in the large cell's self-consistent potential (on 3×3×3 k-points), and is averaged over its equivalent sites and orientations. One at.% is one defect for each 100 of the crystal's atoms. At the Y site, a separate search in that small cell began with the guest in holes beside the empty site, or in the place of an unlike neighbour that had moved onto it. A few of its lowest new ends were further starts, and were ranked in the large cell too. One is taken if it's lower by about 0.02 eV or more. PBEsol, RPBE and LAK take the same structure, scaled to their own volume of the crystal. It's the cold, dilute limit, with no phonons, clusters or Kondo effect, and with no spin–orbit coupling unless that is named.", "our tests": "In our r²SCAN tests on about ten symmetric defects in six good metals, a denser mesh or a smearing of 0.04 eV changed the resistivity by at most 2%, and a cell of half the size by at most 4% (or 5% for one very weak scatterer). On 28 impurities' places, about twice as many fresh starts of the same kinds found nothing lower by more than about 0.01 eV, but other kinds of start often did. The functionals' spread is no bound on the error. Every guest between the sites also had a separate search, which began with it in a host atom's place. That found a lower form for about one in twelve, all in compounds, and their records give that form or tell of it. About half of all the guests between the sites also had a wider search in VASP, which led to a form lower than ours for about 4% of them, so some of the rest probably have one too. Where H, B, C, N, O, F, P, S, Cl or Ar stands for a host atom, it was also searched from farther off that site. That found a lower form or pair at about one site in five, as their records say. Other guests had that search only in a few roomy hosts. About 600 of the searched sites also had a wider search in VASP, which led to a still lower form or pair at about 4% of them, so some of the rest probably have one too.", "lab check": "This method passed its lab check on elemental metals. The main method differed from the measured residual resistivities of 67 solutes and vacancies, in 12 elemental metals, by 30% on average, where our limit for passing is 35%. The 6 vacancies were off by a factor of 1.6 on average (5 too high), and the 12 solutes in cobalt by a factor of 1.6 on average (11 too low). The worst was a magnetic solute, too low by a factor of 4.9 in r²SCAN, but within a quarter in three other functionals. The main method differed from 6 less certain values, among them Ru's only two, by a factor of 2.3 on average. We found no measurement for Rh, Ir or a compound.", "host": {"formula": "YSi", "structure": "CrB type", "space group": "Cmcm (63)", "a, b and c in r²SCAN, Å": [4.283, 10.565, 3.842]}, "defects": [{"defect": "C between the sites", "the added resistivity in the dilute limit, in µΩ·cm per at.%, as a mean over directions": {"r²SCAN": 47.0, "PBEsol": 45.6, "RPBE": 46.8, "LAK": 46.7}, "the methods' range, as % of their mean": 3, "that resistivity along each axis, in r²SCAN": {"a": 76.6, "b": 53.0, "c": 11.5}, "that resistivity from the small cell, in r²SCAN": {"relaxed": 47.3}, "the relaxed defect, in r²SCAN": {"nearest atoms' distances from it, Å (and those of their sites in the perfect crystal)": ["2 Si at 2.04 (2.27)", "2 Y at 2.34 (2.21)", "2 Y at 2.48 (2.62)"], "largest move of a host atom, Å": 0.24, "swelling of the crystal at a fixed number of sites, Å³, from the stress": 6.5, "Bader charge, e": -2.26, "host atoms' median Bader charges, e": {"Y": 1.51, "Si": -1.51}}, "search": {"starts": 9, "of which ended in this form": 2, "next lowest ends, in r²SCAN": [{"eV higher, in the small cell": 0.24, "nearest atoms": {"Si": 1, "Y": 1}, "shortest distance, Å": 1.76}, {"eV higher, in the small cell": 0.81, "nearest atoms": {"Si": 2}, "shortest distance, Å": 1.75}, {"eV higher, in the small cell": 0.94, "nearest atoms": {"Si": 2, "Y": 2}, "shortest distance, Å": 1.94}]}}, {"defect": "C in a hole 2.2 Å from a vacancy on the Y site", "the added resistivity in the dilute limit, in µΩ·cm per at.%, as a mean over directions": {"r²SCAN": 96.5, "PBEsol": 92.3, "RPBE": 93.9, "LAK": 96.3}, "the methods' range, as % of their mean": 4, "that resistivity along each axis, in r²SCAN": {"a": 175.0, "b": 93.2, "c": 21.9}, "that resistivity from the small cell, in r²SCAN": {"relaxed": 99.1, "with the host's atoms left on their sites": 99.8}, "the relaxed defect, in r²SCAN": {"nearest atoms' distances from it, Å (and those of their sites in the perfect crystal)": ["2 Si at 1.95 (2.29)", "1 Y at 2.38 (2.26)", "2 Y at 2.41 (2.61)"], "largest move of a host atom, Å": 0.38, "distance from the site's middle, Å": 2.16, "swelling of the crystal at a fixed number of sites, Å³, from the stress": 1.5, "Bader charge, e": -2.25, "host atoms' median Bader charges, e": {"Y": 1.52, "Si": -1.51}}, "search": {"starts": 11, "of which ended in this form": 1, "next lowest ends, in r²SCAN": [{"eV higher, in the large cell": 0.34, "nearest atoms": {"Si": 2, "Y": 1}, "shortest distance, Å": 1.86}, {"eV higher, in the small cell": 0.63, "nearest atoms": {"Si": 1}, "shortest distance, Å": 1.8}, {"eV higher, in the small cell": 0.88, "nearest atoms": {"Si": 3, "Y": 1}, "shortest distance, Å": 1.94}]}, "doubts": ["Some of these results are doubtful; see the notes after them."], "notes_on_the_results": {"doubts": ["In r²SCAN it lies 0.4 eV above two separate defects, C between the sites and a vacancy on the Y site, so it's probably only metastable against parting into those."]}}, {"defect": "C on the Si site", "the added resistivity in the dilute limit, in µΩ·cm per at.%, as a mean over directions": {"r²SCAN": 26.6, "PBEsol": 23.4, "RPBE": 25.0, "LAK": 26.9}, "the methods' range, as % of their mean": 14, "that resistivity along each axis, in r²SCAN": {"a": 44.9, "b": 27.1, "c": 7.79}, "that resistivity from the small cell, in r²SCAN": {"relaxed": 26.4, "with the host's atoms left on their sites": 17.2}, "the relaxed defect, in r²SCAN": {"nearest atoms' distances from it, Å (and those of their sites in the perfect crystal)": ["1 Si at 2.05 (2.37)", "2 Y at 2.51 (2.58)"], "largest move of a host atom, Å": 0.32, "distance from the site's middle, Å": 0.62, "swelling of the crystal at a fixed number of sites, Å³, from the stress": -9.6, "Bader charge, e": -2.08, "host atoms' median Bader charges, e": {"Y": 1.51, "Si": -1.51}}, "search": {"starts": 7, "of which ended in this form": 3, "next lowest ends, in r²SCAN": [{"eV higher, in the large cell": 0.02, "nearest atoms": {"Si": 2}, "shortest distance, Å": 2.07}, {"eV higher, in the large cell": 0.13, "nearest atoms": {"Y": 5}, "shortest distance, Å": 2.38}]}, "doubts": ["Some of these results are doubtful; see the notes after them."], "notes_on_the_results": {"doubts": ["Another form lies within 0.04 eV, and may be the real one."]}}], "where it sits": {"about": "Each place's energy over the lowest one's, in eV, with any host atom that it replaces returned to the crystal. Vibrations are left out, and this doesn't say how much dissolves. The energies depend on the host's chemical potentials, and are given at the two outer bounds, where one of its own point defects costs nothing. A compound that forms a second phase first can stop an eV or more short of either. A functional is left out if those defects lack it, or if in it they would form by themselves. A place that is lowest at both bounds is lowest at any composition, and otherwise these don't settle it.", "at the bound that is rich in Y": {"between the sites": {"r²SCAN": 0.86, "PBEsol": 0.99, "RPBE": 0.78}, "in a hole 2.2 Å from a vacancy on the Y site": {"r²SCAN": 5.46, "PBEsol": 6.0, "RPBE": 5.04}, "on the Si site": {"r²SCAN": 0.0, "PBEsol": 0.0, "RPBE": 0.0}}, "at the bound that is rich in Si": {"between the sites": {"r²SCAN": 0.0, "PBEsol": 0.0, "RPBE": 0.0}, "in a hole 2.2 Å from a vacancy on the Y site": {"r²SCAN": 1.1, "PBEsol": 1.43, "RPBE": 1.04}, "on the Si site": {"r²SCAN": 2.64, "PBEsol": 2.6, "RPBE": 2.44}}, "halfway between those": {"between the sites": {"r²SCAN": 0.0, "PBEsol": 0.0, "RPBE": 0.0}, "in a hole 2.2 Å from a vacancy on the Y site": {"r²SCAN": 2.85, "PBEsol": 3.22, "RPBE": 2.65}, "on the Si site": {"r²SCAN": 0.89, "PBEsol": 0.81, "RPBE": 0.83}}}, "series": ["The resistivity of C between the sites in conductors for wiring", "The resistivity of foreign atoms between the sites of YSi", "The resistivity of C in place of an atom in conductors for wiring", "The resistivity of foreign atoms on the Y site of YSi", "The resistivity of foreign atoms on the Si site of YSi"], "structures, in r²SCAN": {"crystal": {"primitive vectors, Å": [[0.0, 0.0, -3.8424], [-4.2829, 0.0, 0.0], [-2.1414, 5.2823, 0.0]], "atoms, Å": ["Y -2.1414 3.7982 -2.8818", "Y -4.2829 1.4841 -0.9606", "Si -2.1414 0.797 -2.8818", "Si -4.2829 4.4853 -0.9606"], "supercell, in primitive vectors": [[0, -4, 0], [3, 1, 2], [-3, 1, 2]]}, "C between the sites": {"place in the crystal, Å": [-2.141, 2.012, -0.961], "nearest atoms, from there": ["C 0 0 0", "Si 0 -1.134 -1.691", "Si 0 -1.134 1.691", "Y 2.286 -0.488 0", "Y -2.286 -0.488 0", "Y 0 1.743 -1.759", "Y 0 1.743 1.759", "Si 0 -2.944 0", "Si 2.228 2.577 0", "Si -2.228 2.577 0", "Y 2.1 -0.541 -3.796", "Y -2.1 -0.541 -3.796", "Y 2.1 -0.541 3.796", "Y -2.1 -0.541 3.796", "Y 2.131 -3.473 1.919", "Y -2.131 -3.473 1.919", "Y 2.131 -3.473 -1.919", "Y -2.131 -3.473 -1.919", "Y 0 4.765 0", "Si 0 -2.848 3.88", "Si 0 -2.848 -3.88", "Si -4.316 -1.233 -1.95", "Si 4.316 -1.233 -1.95", "Si -4.316 -1.233 1.95", "Si 4.316 -1.233 1.95"]}, "C in a hole 2.2 Å from a vacancy on the Y site": {"place of the site that lost its atom, Å": [-2.141, 3.798, -2.882], "nearest atoms, from there": ["C -2.089 -0.555 0", "Si -2.026 0.59 -1.573", "Si -2.026 0.59 1.573", "Si 2.106 0.725 -1.896", "Si 2.106 0.725 1.896", "Si 2.159 2.284 0", "Si 0.072 -3.187 0", "Si -2.173 2.442 0", "Y -0.015 2.912 1.901", "Y -0.015 2.912 -1.901", "Y -2.09 -2.242 -1.725", "Y -2.09 -2.242 1.725", "Y 2.131 -2.298 -1.897", "Y 2.131 -2.298 1.897", "Y -0.047 0.017 -3.804", "Y -0.047 0.017 3.804", "Y 4.313 0.016 0", "Y -4.409 -0.02 0", "Si -0.003 -2.996 -3.796", "Si -0.003 -2.996 3.796", "Si 2.146 2.282 3.834", "Si 2.146 2.282 -3.834", "Si -2.139 2.339 3.891", "Si -2.139 2.339 -3.891", "Si 0.016 -4.643 1.927", "Si 0.016 -4.643 -1.927", "Si 4.273 -2.989 0"]}, "C on the Si site": {"place in the crystal, Å": [-2.141, 0.797, -2.882], "nearest atoms, from there": ["C 0 0.324 0.532", "Si 0 -1.309 1.773", "Si 0 -1.696 -2.001", "Y 2.017 0.636 -1.824", "Y -2.017 0.636 -1.824", "Y 0 2.86 0.043", "Y 2.08 0.718 1.889", "Y -2.08 0.718 1.889", "Y 2.112 -2.269 -0.014", "Y -2.112 -2.269 -0.014", "Si 0 -0.028 -3.853", "Si 0 -0.001 3.893", "Si -4.251 0 0.001", "Si 4.251 0 0.001", "Si 2.123 3.651 -1.9", "Si -2.123 3.651 -1.9", "Si 2.134 3.699 1.931", "Si -2.134 3.699 1.931", "Y 0 2.977 -3.836", "Y 2.117 -2.252 3.809", "Y -2.117 -2.252 3.809", "Y 0 -4.545 1.907", "Y 0 3.028 3.889", "Si -4.262 -1.597 -1.918", "Si 4.262 -1.597 -1.918", "Si -4.267 -1.588 1.916", "Si 4.267 -1.588 1.916"]}}, "run_times": ["r²SCAN relaxation of the perfect crystal in our DFT code (4 atoms): 26 s on 8 vCPUs (AMD EPYC).", "r²SCAN relaxations from several starts, without symmetry, in our DFT code, 4 runs (64 to 65 atoms): 1,138 to 4,738 s each on 16 vCPUs (AMD EPYC, Intel Xeon).", "r²SCAN search for lower electronic states in our DFT code, 3 runs (64 to 65 atoms): 516 to 649 s each on 16 vCPUs (AMD EPYC, Intel Xeon 6975P-C).", "PBEsol stresses of the perfect crystal, for its volume, in our DFT code (4 atoms): 21 s on 8 vCPUs (AMD EPYC).", "PBEsol search for lower electronic states in our DFT code, 3 runs (64 to 65 atoms): 199 to 355 s each on 16 vCPUs (AMD EPYC, Intel Xeon).", "RPBE stresses of the perfect crystal, for its volume, in our DFT code (4 atoms): 39 s on 8 vCPUs (AMD EPYC).", "RPBE search for lower electronic states in our DFT code, 3 runs (64 to 65 atoms): 221 to 341 s each on 16 vCPUs (AMD EPYC, Intel Xeon).", "r²SCAN relaxation in our DFT code, 6 runs (192 to 193 atoms): 340 to 741 s each on 16 vCPUs (AMD EPYC, Intel Xeon 6975P-C).", "r²SCAN residual resistivity in our DFT code, 7 runs (64 to 193 atoms): 66 to 663 s each on 16 vCPUs (AMD EPYC, Intel Xeon 6975P-C, Intel Xeon Platinum 8488C).", "PBEsol residual resistivity in our DFT code, 3 runs (192 to 193 atoms): 302 to 531 s each on 16 vCPUs (AMD EPYC, AMD EPYC 9R45, Intel Xeon).", "RPBE residual resistivity in our DFT code, 3 runs (192 to 193 atoms): 352 to 568 s each on 16 vCPUs (AMD EPYC, Intel Xeon).", "LAK stresses of the perfect crystal, for its volume, in our DFT code (4 atoms): 49 s on 8 vCPUs (AMD EPYC).", "LAK residual resistivity in our DFT code (193 atoms): 918 s on 16 vCPUs (Intel Xeon Platinum 8488C).", "r²SCAN single point on the perfect supercell in our DFT code, 2 runs (64 to 192 atoms): 27 to 52 s each on 16 vCPUs (AMD EPYC).", "PBEsol single point on the perfect supercell in our DFT code (192 atoms): 72 s on 16 vCPUs (Intel Xeon 6975P-C).", "RPBE single point on the perfect supercell in our DFT code (192 atoms): 80 s on 16 vCPUs (Intel Xeon Platinum 8488C).", "r²SCAN stresses of the perfect crystal, for its volume, in our DFT code (4 atoms): 66 s on 8 vCPUs (AMD EPYC).", "r²SCAN residual resistivity in our DFT code, in which at least one calculation stopped for want of memory: 335 s on 16 vCPUs (AMD EPYC).", "r²SCAN residual resistivity in our DFT code (192 atoms): 29 s on one H100.", "LAK residual resistivity in our DFT code, in which at least one calculation stopped for want of memory, 2 runs: 93 to 185 s each on 16 vCPUs (AMD EPYC, Intel Xeon).", "LAK residual resistivity in our DFT code, 2 runs (192 atoms): 26 to 34 s each on one H100."]}